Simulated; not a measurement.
{"formula": "Sc4In", "space_group": "I4/m", "property": "orbital make-up of the electronic states", "method": {"name": "r²SCAN, with Löwdin's projections of the states", "program": "our DFT code", "known_error": "In our tests on 61 crystals, our DFT code and VASP agreed within 0.05 eV on a centre and 1 point on a share nine times in ten, but another choice of orbitals often changes a share by 10 to 60% of itself, and typically moves a centre by 0.1 eV, or by 0.3 for an early metal's d and 0.7 for a metal's p."}, "notes": ["Our DFT code projects the states on free atoms' orbitals, made orthogonal by Löwdin's method, and our own script averages over energy, so counts and shares are approximate.", "A shell's centre is the mean energy of the middle 80% of its filled states, over all its element's atoms, and its marks are the means around their 10% and 90% points. Its count includes its share of the bonds, so a formally empty shell has one too.", "Energies are from the Fermi level, and states are counted down to −17 eV. A shell may have gaps between its marks, so its centre is a mean and needn't be a level. Weight in a distant band can pull a mark far out, and the centre too.", "Densities of states are of both spins, and are converged to about 5%, except beside narrow peaks and in dips. Those at the Fermi level are averaged over about 0.1 eV, so beside a steep edge they take in its tail.", "The rest of the states lies in shells that aren't named, such as most elements' outer s, or in no orbital, as between the atoms. Most metals' empty p shells aren't projected on, so their neighbours' counts and shares take in part of that weight.", "The d shell of Sc is wide enough to take in part of the neighbours' states, so its weight in the filled states and at the Fermi level can be too high.", "These states are calculated without spin–orbit coupling, which would split In 5p.", "The remaining notes are on the crystal's structure and ground state.", "r²SCAN can give a metal moments that are too large, or that the real one lacks, and can choose the wrong order."], "values": {"filled_shells": {"Sc 3d": {"electrons_per_atom": 1.8, "centre_eV": -0.96, "lower_mark_eV": -2.8, "upper_mark_eV": -0.2}, "In 5s": {"electrons_per_atom": 1.3, "centre_eV": -5.87, "lower_mark_eV": -6.7, "upper_mark_eV": -3.5}, "In 5p": {"electrons_per_atom": 2.9, "centre_eV": -2.0, "lower_mark_eV": -3.6, "upper_mark_eV": -0.6}}, "states_at_the_fermi_level_per_eV_per_atom": 0.75, "mean_states_per_eV_per_atom_in_ranges_from_the_fermi_level": {"−1.5 to 0 eV": 1.01, "−0.3 to 0 eV": 0.81, "0 to 0.3 eV": 1.06, "0 to 1.5 eV": 1.22}, "shares_at_the_fermi_level_percent": {"Sc 3d": 83, "In 5p": 6, "the rest": 11}, "states_at_the_fermi_level_per_eV_per_atom_of_its_element": {"Sc 3d": 0.77, "In 5s": 0.007, "In 5p": 0.22}}, "structure": {"cell": {"a": 7.25, "c": 4.502}, "sites": [["Sc", "8h", 0.1999, 0.3928, 0], ["In", "2a", 0, 0, 0]], "relaxed_in": "r²SCAN", "starting_structure": "a calculated one from the Alexandria database"}, "ground_state": {"method": "r²SCAN", "program": "our DFT code", "energy_above_hull_meV_per_atom": 84, "magnetic_order": "ferromagnetic"}, "notes_on_the_results": {"notes": ["Within 1.5 eV of the Fermi level the density of states, per eV and atom and averaged over about 0.1 eV, is highest (1.80) at +1.10 eV. It stays above half of that from +0.08 to +1.43 eV. Within 1.5 eV of the Fermi level it is lowest (0.60) at −1.30 eV."]}, "run_times": {"this_property": ["Our DFT code, r²SCAN single point with density of states (5 atoms, 9×9×9 k-mesh, 17×17×17 k-mesh for the density of states, spin-polarised): 44 s on 16 vCPUs (AMD EPYC)."]}}